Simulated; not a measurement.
{"formula": "La2AgScSe5", "space_group": "Cmc2_1", "property": "orbital make-up of the electronic states", "method": {"name": "r²SCAN+rVV10, with Löwdin's projections of the states", "program": "our DFT code", "known_error": "In our tests on 61 crystals, our DFT code and VASP agreed within 0.05 eV on a centre and 1 point on a share nine times in ten, but another choice of orbitals often changes a share by 10 to 60% of itself, and typically moves a centre by 0.1 eV, or by 0.3 for an early metal's d and 0.7 for a metal's p."}, "notes": ["Our DFT code projects the states on free atoms' orbitals, made orthogonal by Löwdin's method, and our own script averages over energy, so counts and shares are approximate.", "A shell's centre is the mean energy of the middle 80% of its filled states, over all its element's atoms, and its marks are the means around their 10% and 90% points. Its count includes its share of the bonds, so a formally empty shell has one too.", "The shares of the highest filled and the lowest empty state are means over any states that are degenerate with them. Those within 0.3 eV can differ, since a flatter band nearby can outweigh that state.", "The rest of the states lies in shells that aren't named, such as most elements' outer s, or in no orbital, as between the atoms. Most metals' empty p shells aren't projected on, so their neighbours' counts and shares take in part of that weight.", "The d shells of La and Sc are wide enough to take in part of the neighbours' states, so their weight in the filled states can be too high.", "The f shell of La is empty in the free atom, so its count is mixed in from other states, and its weight in the filled states depends much on the projection.", "r²SCAN puts the empty f levels of La too low, so their share of the lowest empty states can be too high.", "These states are calculated without spin–orbit coupling, which would split Se 4p.", "The remaining notes are on the crystal's structure and ground state.", "r²SCAN+rVV10 puts Cu's and Ag's filled d levels too high, so such a compound's gap is typically 0.6 to 1.1 eV too narrow, and can close."], "structure": {"cell": {"a": 4.132, "b": 17.366, "c": 12.358}, "sites": [["Ag", "4a", 0, 0.0572, 0], ["La", "4a", 0, 0.3728, 0.1464], ["La", "4a", 0, 0.3888, 0.7671], ["Sc", "4a", 0, 0.3049, 0.4427], ["Se", "4a", 0, 0.0038, 0.6854], ["Se", "4a", 0, 0.1461, 0.4524], ["Se", "4a", 0, 0.1967, 0.0985], ["Se", "4a", 0, 0.2134, 0.7948], ["Se", "4a", 0, 0.4491, 0.3822]], "relaxed_in": "r²SCAN+rVV10", "starting_structure": "a calculated one from the Alexandria database"}, "values": {"filled_shells": {"Ag 4d": {"electrons_per_atom": 9.7, "centre_eV": -4.22, "lower_mark_eV": -5.2, "upper_mark_eV": -2.0}, "La 5d": {"electrons_per_atom": 1.8, "centre_eV": null, "lower_mark_eV": null, "upper_mark_eV": -1.7}, "La 4f": {"electrons_per_atom": 0.2, "centre_eV": -2.19, "lower_mark_eV": -3.8, "upper_mark_eV": -0.8}, "Sc 3d": {"electrons_per_atom": 1.6, "centre_eV": null, "lower_mark_eV": null, "upper_mark_eV": -1.2}, "Se 4p": {"electrons_per_atom": 4.7, "centre_eV": -3.03, "lower_mark_eV": -4.9, "upper_mark_eV": -1.2}}, "shares_within_0.3_eV_of_the_valence_band_top_percent": {"Se 4p": 63, "Ag 4d": 18, "Sc 3d": 9, "La 5d": 4, "La 4f": 2, "the rest": 3}, "shares_within_0.3_eV_of_the_conduction_band_bottom_percent": {"Sc 3d": 36, "La 5d": 31, "Se 4p": 15, "La 4f": 9, "Ag 4d": 2, "the rest": 7}, "shares_of_the_highest_filled_state_percent": {"Se 4p": 68, "Ag 4d": 18, "Sc 3d": 8, "La 5d": 2, "La 4f": 2, "the rest": 1}, "shares_of_the_lowest_empty_state_percent": {"La 5d": 31, "Sc 3d": 27, "Se 4p": 22, "La 4f": 8, "Ag 4d": 4, "the rest": 7}}, "ground_state": {"method": "r²SCAN+rVV10", "program": "our DFT code", "energy_above_hull_meV_per_atom": 44, "magnetic_order": "none"}, "notes_on_the_results": {"notes": ["Part of La 5d lies far down, among the s bands, which pull its lower mark down to −11.5 eV, and can pull its centre too, which comes out at −3.92 eV, so neither is given as a value.", "Part of Sc 3d lies far down, among the s bands, which pull its lower mark down to −8.3 eV, and can pull its centre too, which comes out at −3.01 eV, so neither is given as a value.", "Energies are from the valence-band top, and states are counted down to −12 eV, or −17 for La 5d, Sc 3d and Se 4p. A shell may have gaps between its marks, so its centre is a mean and needn't be a level. Weight in a distant band can pull a mark far out, and the centre too."]}, "run_times": {"this_property": ["Our DFT code, r²SCAN+rVV10 single point with density of states (18 atoms, 147 k-points, 980-point k-mesh for the density of states): 3.6 min on 16 vCPUs (AMD EPYC)."]}}